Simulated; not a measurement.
{"material": "amorphous SiO₂/largely crystalline HfO₂ with an oxide layer of 75% Th and 25% Ba", "family": "dipole layers between amorphous silica and largely crystalline hafnia", "design": {"dopant": "Th", "codopant": "Ba", "share": 25}, "added_cations_1e14_per_cm2": {"Ba": 1.81, "Th": 5.44}, "method": "Learned potentials made this structure. NEP89 quenched the two films, and PET-MAD relaxed them, and then, with every mass set to 25 u, melted the middle of the stack at 5000 K, held it at 3200 K for 4.5 ps, cooled it to 1400 K in 9 ps and then to 100 K, and relaxed it. r²SCAN at 500 eV (PAW, Γ point, dipole correction) then relaxed it for up to 12 steps, towards 0.12 eV/Å. Atoms tagged 0 stayed where the potentials put them, and those tagged 2 moved as one body. The undoped stacks' and crystalline oxides' values were calculated beforehand in the DFT code, with the same PAW files. A threshold shift is the vacuum step of a blank, which is the same stack with a layer of HfO₂, less this stack's.", "check_against_measurements": "This method missed its check: for six elements, differences between mean shifts were 0.32 V off, where 0.25 was allowed and predicting no change gives 0.44. That supports a large change's direction, and not its size. The other quantities are unchecked. No measured shift was compared for Ba. No measured shift was compared for Th.", "limits": "There is no silicon channel, gate metal or fixed charge, and the layer was put at the interface by hand. The potentials have no explicit long-range electrostatics. PET-MAD's energies favour large dipoles more than r²SCAN's do, so it probably exaggerates differences between layers. The slab's free faces can set its gap. The melt's height is fixed by an assumed volume for each oxide, which the added thickness mostly repeats.", "note": "This is one small glass. Its step scatters from glass to glass by 0.6 to 1.2 V, depending on the layer, so only the mean of many is a prediction. A state's shares are as the DFT code divides it among the atoms, and another division would give other shares.", "zero_of_the_shifts": "The blank only adds HfO₂ to HfO₂, which should shift nothing, yet its vacuum step lies 0.26 ± 0.05 V from that of the stack with no layer, for an unknown cause. So the zero of these shifts is unsure by about that much, and those from the blank were mostly more negative than the measured ones.", "threshold_shift_of_all_cells_V": {"mean": -0.793, "standard_error": 0.072, "cells": 128, "mean_from_the_stack_with_no_layer": -0.529}, "r2SCAN": {"vacuum_step_hafnia_less_silica_eV": -2.233, "slab_gap_eV": 3.32, "highest_filled_state_shares": {"O": 0.93, "Si": 0.04, "Hf": 0.0, "Th": 0.0, "Ba": 0.03}, "lowest_empty_state_shares": {"O": 0.5, "Si": 0.0, "Hf": 0.48, "Th": 0.02, "Ba": 0.0}, "threshold_shift_V": 0.894, "largest_force_left_eV_per_angstrom": 0.087, "dopants": {"Ba": {"effective_coordination_number": 3.86, "oxygen_bond_angstrom": 2.585, "share_of_its_oxygens_on_Si": 0.44, "share_of_its_oxygens_on_Hf": 0.56}, "Th": {"effective_coordination_number": 6.09, "oxygen_bond_angstrom": 2.366, "share_of_its_oxygens_on_Si": 0.53, "share_of_its_oxygens_on_Hf": 0.59}}, "Si_O_Si_bridges": 38, "oxygens_on_one_Si": 20, "O_O_bonds": 0}, "structure_from_the_learned_potentials": {"cell_angstrom": [10.5, 10.5, 30.0], "elements": "O Si O O O O Si O O O Si O O O Si O O Si O Si O Si O O O Si O Si Si O Si Si O O O O Si O O O O O Si O O O O O Si Si Si Si O O O O O O O O Si O O Si Si Si O O Si O Si O Hf O O O Hf Hf Hf O O O Hf Hf O O O Hf Hf O O Hf O O O O Hf O O Hf Hf Hf O O O O O O Hf O Hf O O O O O Hf O Hf Hf O Hf O Hf O O O O O O Hf O Hf O O O O O Hf Hf O O O O O O Th O Th O O Th O Th O O Ba Th O Th O O O O O Ba", "tags": "1010111101100101101110101000101111011100001000010010101001000001011011002222222111221221121211111221122211222111212121212121212122112212121112111111111111111111111111", "positions_angstrom": [[3.219, 8.224, 11.172], [9.276, 6.598, 8.844], [2.822, 0.39, 11.249], [2.996, 5.014, 5.127], [7.285, 0.662, 11.217], [9.789, 9.83, 13.818], [1.59, 6.496, 14.897], [3.897, 3.414, 14.798], [1.563, 6.036, 6.858], [8.678, 6.373, 10.354], [3.684, 0.179, 17.5], [9.256, 2.443, 7.412], [2.486, 1.594, 8.852], [9.876, 7.834, 12.063], [8.118, 1.306, 7.301], [8.057, 3.087, 10.631], [4.313, 3.948, 12.167], [5.619, 5.34, 8.398], [5.114, 9.752, 11.424], [3.669, 9.654, 10.595], [0.552, 3.619, 16.318], [3.418, 9.474, 7.381], [1.344, 1.38, 13.289], [8.483, 7.932, 8.326], [6.64, 10.185, 13.585], [4.455, 5.193, 5.83], [5.246, 6.572, 5.468], [1.819, 4.564, 6.195], [6.656, 9.899, 11.972], [4.248, 5.209, 7.488], [1.389, 0.97, 11.73], [1.787, 2.864, 9.59], [2.433, 5.716, 16.095], [3.064, 3.792, 9.952], [0.328, 7.123, 8.791], [5.168, 5.69, 13.928], [0.086, 9.173, 12.54], [1.034, 2.34, 10.925], [0.644, 3.569, 8.699], [4.739, 2.2, 7.544], [10.146, 8.079, 6.417], [4.772, 8.794, 6.806], [8.393, 7.179, 11.788], [6.522, 4.073, 7.879], [7.016, 1.912, 6.267], [3.622, 9.763, 8.984], [6.17, 6.789, 7.926], [5.48, 2.456, 10.316], [5.922, 2.996, 6.788], [5.887, 7.631, 6.553], [7.068, 1.941, 10.196], [8.675, 8.676, 6.9], [0.237, 10.343, 11.417], [8.685, 10.321, 6.949], [10.451, 6.011, 17.332], [0.257, 4.085, 6.092], [2.465, 3.141, 6.716], [0.149, 5.784, 14.75], [2.119, 8.528, 7.234], [7.323, 1.287, 8.716], [10.026, 3.853, 7.545], [3.101, 0.407, 6.648], [5.366, 3.873, 5.528], [4.882, 4.115, 13.66], [0.922, 7.451, 7.297], [10.155, 4.987, 16.124], [6.217, 3.182, 13.886], [9.201, 5.213, 7.946], [4.568, 3.775, 10.589], [5.296, 5.113, 9.958], [3.167, 1.871, 7.396], [7.318, 8.254, 6.063], [9.661, 2.382, 23.343], [8.306, 9.386, 24.804], [3.055, 5.881, 24.813], [8.306, 5.881, 24.805], [9.674, 5.88, 23.336], [7.004, 4.129, 24.442], [9.674, 9.383, 23.335], [7.02, 6.125, 20.576], [2.647, 9.458, 17.443], [6.633, 3.928, 19.467], [1.759, 7.631, 24.443], [7.011, 7.632, 24.434], [1.727, 5.998, 20.918], [8.247, 0.646, 22.853], [5.856, 2.384, 24.871], [8.223, 4.277, 20.698], [6.569, 8.886, 18.142], [2.998, 4.124, 22.862], [9.371, 4.304, 19.144], [1.751, 0.634, 24.45], [9.526, 5.832, 21.222], [9.414, 9.362, 21.308], [4.261, 5.908, 21.006], [8.562, 4.69, 15.89], [8.45, 9.853, 15.316], [0.604, 2.382, 24.873], [5.526, 4.129, 23.058], [5.381, 2.378, 19.168], [2.899, 4.318, 20.713], [4.422, 5.882, 23.341], [0.278, 4.129, 23.06], [5.866, 5.887, 24.863], [4.203, 9.368, 21.208], [1.638, 4.053, 19.181], [3.01, 7.634, 22.859], [5.525, 0.636, 23.059], [4.409, 2.383, 23.35], [3.701, 0.923, 18.968], [3.059, 0.348, 20.824], [4.441, 7.656, 18.965], [5.867, 9.38, 24.864], [3.962, 2.344, 21.101], [5.536, 7.633, 23.047], [9.068, 2.411, 21.202], [7.004, 0.634, 24.442], [7.166, 9.088, 20.007], [4.421, 9.383, 23.343], [0.314, 5.708, 19.303], [3.047, 2.385, 24.831], [2.925, 7.628, 20.479], [8.248, 4.123, 22.854], [5.523, 5.79, 19.172], [0.614, 5.885, 24.867], [1.777, 9.453, 20.262], [3.055, 9.385, 24.815], [2.43, 6.419, 13.552], [0.278, 0.636, 23.059], [2.996, 0.645, 22.864], [3.389, 7.336, 17.036], [4.683, 7.766, 15.626], [1.753, 4.129, 24.449], [8.298, 2.384, 24.822], [9.871, 0.505, 19.229], [0.288, 7.632, 23.05], [4.161, 4.113, 19.154], [8.261, 7.634, 22.849], [8.469, 0.551, 20.639], [8.359, 7.63, 20.782], [7.587, 8.089, 15.244], [0.614, 9.379, 24.866], [3.821, 10.159, 14.317], [1.892, 7.214, 18.716], [6.777, 6.928, 17.893], [1.73, 7.969, 15.631], [6.738, 6.196, 15.491], [7.511, 1.049, 15.686], [3.032, 3.732, 16.925], [9.694, 7.534, 19.316], [5.207, 10.197, 17.212], [3.867, 8.03, 13.278], [8.269, 9.416, 17.408], [1.626, 10.441, 14.944], [5.241, 2.536, 17.226], [3.09, 1.281, 16.451], [8.96, 3.757, 12.696], [0.224, 9.203, 18.288], [6.924, 1.202, 19.532], [5.425, 1.295, 14.997], [7.947, 6.15, 12.93], [1.576, 8.966, 13.174], [10.298, 10.42, 16.337], [7.36, 8.456, 11.659], [4.656, 5.591, 17.235], [8.968, 2.309, 17.462]]}, "structure_after_r2SCAN": {"cell_angstrom": [10.5, 10.5, 30.0], "elements": "O Si O O O O Si O O O Si O O O Si O O Si O Si O Si O O O Si O Si Si O Si Si O O O O Si O O O O O Si O O O O O Si Si Si Si O O O O O O O O Si O O Si Si Si O O Si O Si O Hf O O O Hf Hf Hf O O O Hf Hf O O O Hf Hf O O Hf O O O O Hf O O Hf Hf Hf O O O O O O Hf O Hf O O O O O Hf O Hf Hf O Hf O Hf O O O O O O Hf O Hf O O O O O Hf Hf O O O O O O Th O Th O O Th O Th O O Ba Th O Th O O O O O Ba", "tags": "1010111101100101101110101000101111011100001000010010101001000001011011002222222111221221121211111221122211222111212121212121212122112212121112111111111111111111111111", "positions_angstrom": [[3.498, 8.191, 11.116], [9.276, 6.598, 8.844], [2.888, 0.353, 11.254], [2.996, 5.014, 5.127], [7.438, 0.787, 11.247], [9.857, 9.584, 13.713], [1.643, 6.31, 14.655], [3.943, 3.209, 14.69], [1.563, 6.036, 6.858], [8.64, 6.32, 10.331], [3.75, -0.055, 17.35], [9.256, 2.443, 7.412], [2.486, 1.594, 8.852], [9.987, 7.712, 11.905], [8.118, 1.306, 7.301], [8.061, 3.204, 10.513], [4.291, 3.829, 12.119], [5.619, 5.34, 8.398], [5.274, 9.909, 11.276], [3.8, 9.677, 10.576], [0.606, 3.456, 16.132], [3.418, 9.474, 7.381], [1.327, 1.257, 13.251], [8.483, 7.932, 8.326], [6.782, 10.1, 13.5], [4.455, 5.193, 5.83], [5.246, 6.572, 5.468], [1.819, 4.564, 6.195], [6.787, 9.958, 11.874], [4.248, 5.209, 7.488], [1.426, 0.9, 11.682], [1.79, 2.861, 9.581], [2.429, 5.502, 15.854], [3.065, 3.799, 9.912], [0.328, 7.123, 8.791], [5.178, 5.546, 13.848], [0.191, 9.052, 12.405], [1.058, 2.297, 10.915], [0.644, 3.569, 8.699], [4.739, 2.2, 7.544], [10.146, 8.079, 6.417], [4.772, 8.794, 6.806], [8.44, 7.209, 11.714], [6.522, 4.073, 7.879], [7.016, 1.912, 6.267], [3.622, 9.763, 8.984], [6.17, 6.789, 7.926], [5.506, 2.45, 10.278], [5.922, 2.996, 6.788], [5.887, 7.631, 6.553], [7.107, 2.0, 10.166], [8.675, 8.676, 6.9], [0.297, 10.259, 11.313], [8.685, 10.321, 6.949], [10.426, 5.834, 17.128], [0.257, 4.085, 6.092], [2.465, 3.141, 6.716], [0.181, 5.622, 14.527], [2.119, 8.528, 7.234], [7.323, 1.287, 8.716], [10.026, 3.853, 7.545], [3.101, 0.407, 6.648], [5.366, 3.873, 5.528], [4.906, 3.963, 13.588], [0.922, 7.451, 7.297], [10.213, 4.81, 15.911], [6.291, 3.118, 13.814], [9.201, 5.213, 7.946], [4.57, 3.748, 10.54], [5.294, 5.113, 9.962], [3.167, 1.871, 7.396], [7.318, 8.254, 6.063], [9.564, 2.166, 23.167], [8.209, 9.17, 24.628], [2.958, 5.666, 24.638], [8.208, 5.665, 24.629], [9.576, 5.665, 23.161], [6.907, 3.913, 24.267], [9.576, 9.167, 23.159], [6.966, 5.873, 20.417], [2.694, 9.238, 17.268], [6.63, 3.698, 19.282], [1.662, 7.415, 24.268], [6.914, 7.416, 24.259], [1.681, 5.782, 20.726], [8.15, 0.43, 22.678], [5.759, 2.168, 24.696], [8.19, 4.088, 20.518], [6.665, 8.508, 17.621], [2.9, 3.908, 22.687], [9.348, 4.116, 18.972], [1.654, 0.418, 24.275], [9.468, 5.633, 21.055], [9.293, 9.148, 21.123], [4.202, 5.667, 20.857], [8.639, 4.478, 15.608], [8.545, 9.735, 15.225], [0.506, 2.166, 24.697], [5.429, 3.913, 22.883], [5.397, 2.134, 19.016], [2.858, 4.087, 20.534], [4.324, 5.666, 23.165], [0.18, 3.913, 22.884], [5.768, 5.671, 24.687], [4.149, 9.149, 21.044], [1.625, 3.867, 18.963], [2.913, 7.418, 22.683], [5.428, 0.42, 22.883], [4.312, 2.167, 23.174], [3.739, 0.672, 18.823], [3.008, 0.126, 20.651], [4.402, 7.366, 18.799], [5.77, 9.164, 24.689], [3.898, 2.116, 20.97], [5.439, 7.418, 22.871], [9.105, 2.234, 21.061], [6.907, 0.419, 24.266], [7.088, 8.695, 19.559], [4.324, 9.168, 23.167], [0.274, 5.526, 19.126], [2.95, 2.169, 24.656], [2.905, 7.401, 20.286], [8.151, 3.907, 22.679], [5.488, 5.528, 18.994], [0.517, 5.669, 24.692], [1.741, 9.227, 20.097], [2.958, 9.169, 24.639], [2.48, 6.258, 13.313], [0.18, 0.42, 22.884], [2.899, 0.43, 22.688], [3.367, 7.09, 16.888], [4.761, 7.55, 15.595], [1.656, 3.913, 24.274], [8.201, 2.168, 24.647], [9.946, 0.39, 19.11], [0.191, 7.417, 22.874], [4.15, 3.827, 19.029], [8.164, 7.418, 22.674], [8.515, 0.408, 20.468], [8.252, 7.433, 20.553], [7.379, 8.105, 15.442], [0.516, 9.163, 24.69], [3.936, 9.987, 14.221], [1.844, 7.024, 18.532], [6.783, 6.507, 17.629], [1.815, 7.778, 15.397], [6.877, 6.001, 15.241], [7.615, 0.902, 15.608], [3.005, 3.532, 16.792], [9.66, 7.313, 19.148], [5.276, 9.994, 17.038], [3.967, 7.876, 13.216], [8.47, 9.239, 17.309], [1.722, 10.256, 14.832], [5.307, 2.3, 17.088], [3.139, 1.075, 16.328], [9.139, 3.782, 12.502], [0.212, 9.019, 18.175], [6.938, 0.999, 19.464], [5.512, 1.148, 14.9], [7.941, 6.291, 12.949], [1.686, 8.86, 13.0], [10.397, 10.316, 16.203], [7.503, 8.532, 11.504], [4.511, 5.315, 17.129], [9.071, 2.142, 17.317]]}, "run_times": ["melt and quench of 2 cells with the learned potential PET-MAD, 64 runs (166 atoms): 2,287 to 4,981 s each on 4 vCPUs (AMD EPYC, Intel Xeon).", "r²SCAN relaxation, 128 runs (166 atoms): 161 to 1,592 s each on 16 vCPUs (AMD EPYC, Intel Xeon).", "HSE06 single point, 4 runs (166 atoms): 442 to 631 s each on 16 vCPUs (AMD EPYC)."]}